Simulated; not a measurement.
{"formula": "TbPtSb", "space_group": "F-43m", "property": "second-order optical susceptibility", "method": {"name": "r²SCAN perturbation theory to third order, for the electrons at low frequency with the ions held", "program": "Our DFT code, with our own scripts for the figures over directions", "known_error": "The error of these figures isn't known, since our tests against measurement counted no such run."}, "notes": ["The response has local fields but no excitons, and keeps r²SCAN's own gap, which is about 0.5 eV on its k-mesh, though a mesh can miss the band edges.", "A direction in square brackets is a lattice vector's.", "If spin–orbit coupling, which this response leaves out, makes the real gap narrower than r²SCAN's is without it, the electrons' response is probably larger, and if it closes or inverts the gap these values don't hold.", "The remaining notes are on the crystal's structure and ground state.", "Tb is calculated as trivalent, with its 4f electrons held in the core, so their moment and levels are left out. Its PAW file is pslibrary's, regenerated with an added f projector that was set by agreement with VASP.", "The ground state's band edges weren't searched for again with spin–orbit coupling, so its gap with that may be too wide. The ground state's two gaps alone don't show whether spin–orbit coupling has inverted the bands.", "With spin–orbit coupling a gap in r²SCAN is usually too narrow, unless the bands are inverted, so it needn't be nearer the real one than the gap without.", "The ground state's values with spin–orbit coupling are our DFT code's without it, plus the changes that VASP finds in r²SCAN, since our DFT code can't add it with our PAW files that hold 4f electrons in the core."], "caution": "Some of these results are doubtful; see the notes after them.", "values": {"powder_d_pm_per_V": null, "largest_d_with_pump_and_harmonic_polarised_alike_pm_per_V": null}, "structure": {"cell": {"a": 6.59}, "sites": [["Tb", "4a", 0, 0, 0], ["Pt", "4c", 0.25, 0.25, 0.25], ["Sb", "4b", 0.5, 0.5, 0.5]], "relaxed_in": "r²SCAN", "starting_structure": "a calculated one from the Materials Project"}, "ground_state": {"method": "r²SCAN", "program": "our DFT code", "energy_above_hull_meV_per_atom": 0, "magnetic_order_without_4f_moments": "none"}, "notes_on_the_results": {"notes": ["This run failed a check, so its figures are only in these notes, as calculated, and aren't given as values. In r²SCAN the least direct gap is only 0.47 eV, under our limit of 0.7 eV, below which a response of third order depends strongly on the gap, and may not be converged.", "d = χ⁽²⁾/2 in pm/V, with x, y and z along a, b and c: d₁₄ = −1126, and symmetry gives the rest.", "Kurtz and Perry's root mean square over orientations, as for a powder, is 951 pm/V. With the pump and its harmonic polarised alike, d reaches 1300 pm/V, along [111].", "The electrons' refractive index at low frequency is 4.226. Miller's ratio, the powder's d over the cube of the mean susceptibility of 16.9, is 0.198 pm/V. The run bounds its own numerical error at 1.24 pm/V in an entry of d.", "The remaining notes are on the crystal's structure and ground state.", "Without spin–orbit coupling, a narrow gap in r²SCAN of a compound of Sb, Te, Hg or Tl can be too wide as well as too narrow."]}, "run_times": {"this_property": ["Our DFT code, r²SCAN DFPT Raman tensors and χ⁽²⁾ with their ground state (3 atoms, 5×5×5 k-mesh, 8×8×8 non-uniform k-mesh for the field's response in a reduced basis): 2.0 min on 16 vCPUs (AMD EPYC)."]}}